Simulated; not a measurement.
{"formula": "LiTl2CdBr5", "space_group": "Cmc2_1", "property": "electric field gradients and quadrupole couplings", "method": {"name": "r²SCAN+rVV10", "program": "dft", "known_error": "In our tests on 74 crystals, 83 quadrupole couplings of various elements lay typically 10% from the measured ones, and within 25% four times in five, though small ones can be far off."}, "notes": ["The gradients are for atoms at rest. Vzz is the tensor's principal value of largest size. A coupling is the size of eQVzz/h, for the isotope's tabulated quadrupole moment Q (Stone, IAEA, INDC(NDS)-0833, 2021). A site's number counts its element's sites in the structure's order.", "Spin–orbit coupling is left out, which can move the gradients at and beside Tl. In our tests it moved some heavy elements' by next to nothing, and Bi's in Bi₂Se₃ by over half.", "We haven't compared a gradient at Tl1 and Tl2 with measurement, so the known error doesn't cover it.", "The remaining notes are on the crystal's structure and ground state.", "Without spin–orbit coupling, the gap in r²SCAN+rVV10 of a halide of Tl or Pb is typically about 10% too narrow."], "caution": "Some of these results are doubtful; see the notes after them.", "values": {"sites": {"Li": {"Vzz_1e21_V_per_m2": 0.091, "asymmetry": 0.4, "isotope": "7Li", "quadrupole_coupling_size_MHz": 0.088, "highest_NQR_line_MHz": 0.045}, "Tl1": {"Vzz_1e21_V_per_m2": 5.53, "asymmetry": 0.07}, "Tl2": {"Vzz_1e21_V_per_m2": 9.57, "asymmetry": 0.91}, "Cd": {"Vzz_1e21_V_per_m2": -3.46, "asymmetry": 0.92}, "Br1": {"Vzz_1e21_V_per_m2": -3.85, "asymmetry": 0.93, "Vzz_axis": "towards a neighbouring Li", "isotope": "79Br", "quadrupole_coupling_size_MHz": 28.7, "highest_NQR_line_MHz": 16.3}, "Br2": {"Vzz_1e21_V_per_m2": 12.9, "asymmetry": 0.43, "Vzz_axis": "along b (towards a neighbouring Cd)", "isotope": "79Br", "quadrupole_coupling_size_MHz": 96.6, "highest_NQR_line_MHz": 49.8}, "Br3": {"Vzz_1e21_V_per_m2": -10.1, "asymmetry": 0.77, "Vzz_axis": "towards a neighbouring Li", "isotope": "79Br", "quadrupole_coupling_size_MHz": 75.2, "highest_NQR_line_MHz": 41.1}, "Br4": {"Vzz_1e21_V_per_m2": -14.3, "asymmetry": 0.66, "Vzz_axis": "along b", "isotope": "79Br", "quadrupole_coupling_size_MHz": 107, "highest_NQR_line_MHz": 57.1}, "Br5": {"Vzz_1e21_V_per_m2": 13.5, "asymmetry": 0.31, "Vzz_axis": "at 86° to its shortest bond (to Li)", "isotope": "79Br", "quadrupole_coupling_size_MHz": 100, "highest_NQR_line_MHz": 51.0}}}, "structure": {"cell": {"a": 4.197, "b": 18.749, "c": 13.502}, "sites": [["Li", "4a", 0, 0.0577, 0], ["Tl", "4a", 0, 0.3707, 0.1313], ["Tl", "4a", 0, 0.3934, 0.7594], ["Cd", "4a", 0, 0.2926, 0.4228], ["Br", "4a", 0, 0.0034, 0.6599], ["Br", "4a", 0, 0.148, 0.4411], ["Br", "4a", 0, 0.1901, 0.0637], ["Br", "4a", 0, 0.2157, 0.7856], ["Br", "4a", 0, 0.4411, 0.3995]], "relaxed_in": "r²SCAN+rVV10", "starting_structure": "a calculated one from the Alexandria database"}, "ground_state": {"method": "r²SCAN+rVV10", "program": "dft", "energy_above_hull_meV_per_atom": 18, "magnetic_order": "none"}, "notes_on_the_results": {"notes": ["By Löwdin's projections, Br2's p orbital along the axis of Vzz holds 1.81 electrons, and the two across it 1.82 each on average; Br4's p orbital along the axis of Vzz holds 1.87 electrons, and the two across it 1.82 each on average; Br5's p orbital along the axis of Vzz holds 1.82 electrons, and the two across it 1.91 each on average. These counts move charge from anions to cations, so they compare only between sites with like neighbours, and to about 0.03 electron. In our tests an imbalance of under 0.2 electron followed the gradient poorly.", "Where the asymmetry is near 1, Vzz's sign and axis say little."]}, "run_times": {"this_property": ["r²SCAN+rVV10 single point with electric field gradients (18 atoms, 80 k-points): 11 s on 16 vCPUs (AMD EPYC).", "r²SCAN+rVV10 single point (18 atoms, 80 k-points): 27 s on 16 vCPUs (Intel Xeon).", "Together these used 10 vCPU-minutes."]}}